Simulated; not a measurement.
{"formula": "Bi2Se2S", "space_group": "R3m", "property": "piezoelectric response", "method": {"name": "r²SCAN+rVV10, from the Berry phases and stresses of strained cells, the Born charges and the vibrations at Γ, at 0 K, with the response to a field in r²SCAN", "program": "dft", "known_error": "In our tests of r²SCAN on three crystals like wurtzite, d₃₃ was 2 to 20% from the measured one, and a soft crystal's coefficients, or those whose electrons' and atoms' parts largely cancel, can be much further off."}, "notes": ["The coefficients are the independent ones of one domain, in Voigt's notation, with x along a and y in the plane of a and b. e is for a held strain, and d for a free crystal.", "The remaining notes are on the crystal's structure and ground state.", "The ground state's two gaps alone don't show whether spin–orbit coupling has inverted the bands.", "Without spin–orbit coupling, the gap in r²SCAN+rVV10 of a compound of Pb, Bi or Po can be far wider than the real one, as it is in PbTe and Bi₂Te₃.", "With spin–orbit coupling a gap in r²SCAN+rVV10 is usually too narrow, unless the bands are inverted, so it needn't be nearer the real one than the gap without."], "caution": "Some of these results are doubtful; see the notes after them.", "values": {"largest_longitudinal_e_C_per_m2": 0.34, "largest_longitudinal_d_pC_per_N": 10.7, "largest_shear_d_pC_per_N": 20.2, "size_of_hydrostatic_d_pC_per_N": 6.0, "largest_longitudinal_g_mV_m_per_N": 53.9, "largest_thickness_coupling_k2_percent": 1.1, "largest_shear_thickness_coupling_k2_percent": 0.7, "largest_clamped_film_e31f_C_per_m2": 0.38, "largest_harvesting_figure_GPa": 0.2, "e_C_per_m2": {"e15": -0.21, "e22": 0.17, "e31": -0.12, "e33": -0.21}, "d_pC_per_N": {"d15": -17.1, "d22": 5.4, "d31": 0.0, "d33": -6.1}, "elastic_constants_GPa": {"C11": 87.7, "C12": 26.5, "C13": 19.3, "C33": 35.2, "C44": 18.0, "C14": -9.2}}, "structure": {"cell": {"a": 4.104, "c": 28.899}, "sites": [["Bi", "3a", 0, 0, 0], ["Bi", "3a", 0, 0, 0.1981], ["Se", "3a", 0, 0, 0.3876], ["Se", "3a", 0, 0, 0.5985], ["S", "3a", 0, 0, 0.8168]], "relaxed_in": "r²SCAN+rVV10", "starting_structure": "a calculated one from the Open Quantum Materials Database"}, "ground_state": {"method": "r²SCAN+rVV10", "program": "dft", "energy_above_hull_meV_per_atom": 23, "magnetic_order": "none"}, "notes_on_the_results": {"notes": ["The longitudinal e is largest in size along (x, y, z) = (0.00, −0.83, 0.56), at −0.34 C/m². Of that, −0.06 comes from the electrons with the atoms held, and −0.28 from the atoms' shifts, to which the vibration at 194 cm⁻¹ (86% S, by kinetic energy) gives −0.40.", "A plate's most nearly longitudinal thickness vibration has a coupling k² of up to 1.1%, with the plate's normal along c. Along it, the static permittivity with the cell held is 12.6, and the stiffness against stretching is 35 GPa. A shear thickness vibration's k² is up to 0.7%, with the normal along a. Its motion is along (x, y, z) = (0.00, 0.47, 0.88), with an e of 0.26 C/m² in size and a stiffness at zero field of 13.1 GPa. The static permittivity along that normal is 80.5.", "In a film that its substrate holds in the plane, the transverse coefficient e₃₁,f, which is the charge on its faces for a stretch in the plane, is up to 0.38 C/m² in size, with the film's normal along (x, y, z) = (0.00, −1.00, 0.05). With that normal, e₃₁,f is +0.38 C/m² for a stretch along (x, y, z) = (1.00, 0.00, 0.00), against +0.07 for one across that. Of the +0.38, +0.12 comes from the electrons with the atoms held, and +0.26 from the atoms' shifts, to which the vibration at 80 cm⁻¹ (66% Se and 28% Bi, by kinetic energy) gives +0.17. The harvesting figure e₃₁,f²/ε is up to 0.2 GPa, with the normal along (x, y, z) = (0.00, −1.00, 0.09), where the film's relative permittivity is 80.3.", "In size, the largest longitudinal d is 10.7 pC/N, along (x, y, z) = (0.00, −0.84, 0.54). The largest voltage coefficient g of a plate with electrodes on its faces, which is d over the free crystal's permittivity, both along its normal, is 53.9 mV m/N, along c. The largest shear coefficient of any cut is 20.2 pC/N in size, with the field along a, and the shear in a plane that contains the field. The hydrostatic coefficient, which is the polarisation that an equal pressure on all sides gives, is 6.0 pC/N in size. For a field along the polar axis, in whichever sense gives the larger result, the least of the three principal strain coefficients is 0.0 pC/N. That is no further from zero than its error of 0.8 pC/N, so its sign isn't settled.", "Spin–orbit coupling more than halves the gap in r²SCAN+rVV10, so these values, which leave it out, may be far off.", "The remaining notes are on the crystal's structure and ground state.", "The crystal lies 23 meV per atom above another structure of this formula, one built by analogy with a form of Bi₂Te₂S, in space group R-3m."]}, "run_times": {"this_property": ["r²SCAN+rVV10 finite-difference Γ-point phonons with their ground state (5 atoms, 200 k-points): 34 s on 16 vCPUs (AMD EPYC).", "r²SCAN DFPT permittivity and Born charges with their ground state (5 atoms, 200 k-points, 675-point k-mesh for the density and further k-points of its own for the field's response): 57 s on 16 vCPUs (AMD EPYC).", "r²SCAN+rVV10 single point with Berry-phase polarisation (5 atoms, 11×11×11 k-mesh): 88 s on 4 vCPUs (AMD EPYC).", "r²SCAN+rVV10 single point with Berry-phase polarisation, 4 runs (5 atoms, 11×11×11 k-mesh): 49 to 58 s each on 16 vCPUs (AMD EPYC), summing to 3.6 min.", "Together these used 88 vCPU-minutes."]}}